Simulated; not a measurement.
{"formula": "YAgF4", "space_group": "P4/mmm", "property": "Seebeck coefficient against doping and temperature", "of": {"carriers": "electrons"}, "method": {"name": "Boltzmann equation at a constant relaxation time, on HSE06's bands with spin–orbit coupling, as our own script fitted them to its levels and r²SCAN's", "program": "The DFT code and BoltzTraP2 26.3.1", "known_error": "In our only tests with gaps over 1 eV in r²SCAN, on three oxides and TiCoSb, whose gaps reach 2.2 eV, it fell short of all 14 measured coefficients, typically by a third."}, "notes": ["BoltzTraP2 interpolated the bands from 95 k-points that symmetry leaves distinct, and misses further points near the edges by about 1 meV.", "Each mass is that of one parabolic band with as many electrons and the same conductivity or Seebeck coefficient.", "The values without an axis are for grains of all orientations side by side.", "While one sign of carrier conducts, the coefficient depends on how the relaxation time changes with energy, and not on its length. The second set of values has scattering in proportion to the density of states, which in doped crystals missed measurements by more, nearly always falling short, and sometimes had the wrong sign.", "The highest power factor is sought among the dopings of 10¹⁷ to 10²¹ per cm³ that give the coefficient the carriers' own sign, and leave the Fermi level within 0.5 eV of the gap.", "Doping only moves the Fermi level in the static crystal's bands, which is crude at 10²¹ per cm³. Phonon drag and polarons are left out, and whether the crystal can be so doped or so heated isn't calculated.", "The remaining notes are on the crystal's structure and ground state.", "r²SCAN puts Cu's and Ag's filled d levels too high, so such a compound's gap is typically 1 to 2 eV too narrow, and can close."], "caution": "Some of these results are doubtful; see the notes after them.", "structure": {"cell": {"a": 3.817, "c": 5.851}, "sites": [["Ag", "1a", 0, 0, 0], ["Y", "1d", 0.5, 0.5, 0.5], ["F", "4i", 0, 0.5, 0.2852]], "relaxed_in": "r²SCAN", "starting_structure": "a calculated one, made by putting other elements into a structure from the Materials Project or the Crystallography Open Database and relaxing it with the learned potential PET-OMat"}, "values": {"net_doping_per_cm3": [1e+18, 1e+19, 1e+20, 1e+21], "seebeck_coefficient_microvolt_per_K": {"300 K": [-422, -230, -78, null], "600 K": [-512, -316, -138, null], "900 K": [-566, -368, -182, null]}, "seebeck_coefficient_with_scattering_by_density_of_states_microvolt_per_K": {"300 K": [-373, -187, -52, null], "600 K": [-464, -270, -101, null], "900 K": [-516, -320, -139, null]}, "seebeck_coefficient_by_axis_microvolt_per_K": {"a": {"300 K": [-423, -231, -78, null], "600 K": [-513, -317, -138, null], "900 K": [-566, -369, -183, null]}, "c": {"300 K": [-422, -230, -77, null], "600 K": [-512, -315, -137, null], "900 K": [-564, -367, -180, null]}}, "conductivity_over_relaxation_time_1e18_per_ohm_m_s": {"300 K": [0.048, 0.48, 4.7, null], "600 K": [0.047, 0.47, 4.6, null], "900 K": [0.046, 0.46, 4.5, null]}, "conductivity_over_relaxation_time_by_axis_1e18_per_ohm_m_s": {"a": {"300 K": [0.046, 0.46, 4.5, null], "600 K": [0.045, 0.45, 4.4, null], "900 K": [0.044, 0.44, 4.4, null]}, "c": {"300 K": [0.052, 0.52, 5.1, null], "600 K": [0.051, 0.51, 5.0, null], "900 K": [0.05, 0.49, 4.8, null]}}, "fermi_level_above_the_conduction_band_bottom_eV": {"300 K": [-0.06, 0.01, 0.13, null], "600 K": [-0.18, -0.05, 0.11, null], "900 K": [-0.32, -0.13, 0.08, null]}, "conductivity_mass_in_electron_masses": {"300 K": [0.58, 0.58, 0.6, null], "600 K": [0.6, 0.6, 0.61, null], "900 K": [0.61, 0.61, 0.62, null]}, "seebeck_mass_in_electron_masses": {"300 K": [0.58, 0.58, 0.58, null], "600 K": [0.58, 0.58, 0.58, null], "900 K": [0.58, 0.58, 0.59, null]}, "highest_power_factor_over_relaxation_time_1e10_W_per_m_K2_s": {"300 K": 3.2, "600 K": 8.8, "900 K": 16}, "doping_at_that_power_factor_per_cm3": {"300 K": 4e+19, "600 K": 1e+20, "900 K": 2e+20}, "seebeck_coefficient_at_that_power_factor_microvolt_per_K": {"300 K": -129, "600 K": -133, "900 K": -136}, "gap_of_these_bands_eV": 4.64}, "ground_state": {"method": "r²SCAN", "program": "dft", "energy_above_hull_meV_per_atom": 43, "magnetic_order": "none"}, "notes_on_the_results": {"notes": ["The bands are r²SCAN's, corrected by a fit to HSE06's own levels at 63 k-points. Near the edges the fit misses a point that is left out of it by about 1 meV, on average.", "The bands have a gap of 4.64 eV, against a gap of 3.05 eV in r²SCAN with spin–orbit coupling.", "Within 0.3 eV of their bottom, the conduction bands have minima at Γ (one valley).", "A null Seebeck coefficient at one doping is where the Fermi level would lie over 0.5 eV beyond the gap, which wasn't calculated.", "The remaining notes are on the crystal's structure and ground state.", "The crystal lies 43 meV per atom above another structure of this formula, one built by analogy with a form of KGdF₄, in space group Pnma."]}, "run_times": {"this_property": ["r²SCAN+SOC single point with band energies, 4 runs (6 atoms, 100 k-points): from 6 s (bands at 16 k-points) to 33 s (bands at 60 k-points) on 4 vCPUs, summing to 69 s.", "Gaussian-process model of a hybrid's correction to the bands, 3 runs: 1 to 2 s each on 4 vCPUs (AMD EPYC), summing to 4 s.", "HSE06+SOC single point with band energies, 2 runs (6 atoms, 64 k-points, light settings): 21 s (bands at 20 k-points) and 24 s (bands at 28 k-points) on 16 vCPUs (AMD EPYC).", "BoltzTraP2, band interpolation and Boltzmann transport (6 atoms, 6 bands, 95 irreducible k-points): 6 s on 4 vCPUs (AMD EPYC).", "BoltzTraP2, band interpolation and search for valleys (6 atoms, 6 bands, 95 irreducible k-points): 3 s on 4 vCPUs (AMD EPYC).", "Together these used 17 vCPU-minutes."]}}